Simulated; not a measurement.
{"material": "amorphous SiO₂/largely crystalline HfO₂ with an oxide layer of 75% Sn and 25% Ga", "family": "dipole layers between amorphous silica and largely crystalline hafnia", "design": {"dopant": "Sn", "codopant": "Ga", "share": 25}, "added_cations_1e14_per_cm2": {"Ga": 1.81, "Sn": 5.44}, "method": "Learned potentials made this structure. NEP89 quenched the two films, and PET-MAD relaxed them, and then, with every mass set to 25 u, melted the middle of the stack at 5000 K, held it at 3200 K for 4.5 ps, cooled it to 1400 K in 9 ps and then to 100 K, and relaxed it. r²SCAN at 500 eV (PAW, Γ point, dipole correction) then relaxed it for up to 12 steps, towards 0.12 eV/Å. Atoms tagged 0 stayed where the potentials put them, and those tagged 2 moved as one body. The undoped stacks' and crystalline oxides' values were calculated beforehand in the DFT code, with the same PAW files. A threshold shift is the vacuum step of a blank, which is the same stack with a layer of HfO₂, less this stack's.", "check_against_measurements": "This method missed its check: for six elements, differences between mean shifts were 0.32 V off, where 0.25 was allowed and predicting no change gives 0.44. That supports a large change's direction, and not its size. The other quantities are unchecked. No measured shift was compared for Ga. No measured shift was compared for Sn.", "limits": "There is no silicon channel, gate metal or fixed charge, and the layer was put at the interface by hand. The potentials have no explicit long-range electrostatics. PET-MAD's energies favour large dipoles more than r²SCAN's do, so it probably exaggerates differences between layers. The slab's free faces can set its gap. The melt's height is fixed by an assumed volume for each oxide, which the added thickness mostly repeats.", "note": "This is one small glass. Its step scatters from glass to glass by 0.6 to 1.2 V, depending on the layer, so only the mean of many is a prediction. A state's shares are as the DFT code divides it among the atoms, and another division would give other shares.", "zero_of_the_shifts": "The blank only adds HfO₂ to HfO₂, which should shift nothing, yet its vacuum step lies 0.26 ± 0.05 V from that of the stack with no layer, for an unknown cause. So the zero of these shifts is unsure by about that much, and those from the blank were mostly more negative than the measured ones.", "threshold_shift_of_all_cells_V": {"mean": 0.114, "standard_error": 0.069, "cells": 120, "mean_from_the_stack_with_no_layer": 0.375}, "r2SCAN": {"vacuum_step_hafnia_less_silica_eV": -1.855, "slab_gap_eV": 3.065, "highest_filled_state_shares": {"O": 0.96, "Si": 0.0, "Hf": 0.02, "Sn": 0.02, "Ga": 0.0}, "lowest_empty_state_shares": {"O": 0.58, "Si": 0.02, "Hf": 0.04, "Sn": 0.35, "Ga": 0.01}, "threshold_shift_V": 0.889, "largest_force_left_eV_per_angstrom": 0.1, "dopants": {"Ga": {"effective_coordination_number": 4.41, "oxygen_bond_angstrom": 1.899, "share_of_its_oxygens_on_Si": 0.2, "share_of_its_oxygens_on_Hf": 0.8}, "Sn": {"effective_coordination_number": 5.01, "oxygen_bond_angstrom": 2.042, "share_of_its_oxygens_on_Si": 0.25, "share_of_its_oxygens_on_Hf": 0.71}}, "Si_O_Si_bridges": 45, "oxygens_on_one_Si": 7, "O_O_bonds": 0}, "HSE06_on_that_structure": {"vacuum_step_hafnia_less_silica_eV": -1.946, "slab_gap_eV": 4.131}, "structure_from_the_learned_potentials": {"cell_angstrom": [10.5, 10.5, 29.0], "elements": "O Si Si Si O O O Si O O O O O O O Si O O Si Si O O Si O O Si O O Si O Si O Si O Si O O O Si O O O O O Si Si O O O Si O O O O Si O O Si O O O O O Si O Si O Si Si Si O O O O Hf O O O Hf Hf O Hf O Hf Hf O O Hf O O O O Hf O O O O Hf Hf O O O Hf O O Hf O O O O Hf O Hf Hf O O Hf Hf Hf O O O O O O O O O Hf O O Hf Hf Hf Hf O O O O Hf O O O O O Sn O O Sn Ga O Sn O O O Sn O O O O O Sn O Ga O O Sn", "tags": "00010101100101010011101101110001011110000001000010010101011110101100010112121211111222221212111212222222112122211212121121221211112122121122211111111111111111111111111", "positions_angstrom": [[7.743, 0.365, 5.623], [9.655, 6.299, 8.242], [7.18, 1.645, 6.498], [8.931, 6.448, 11.162], [1.966, 5.513, 5.826], [2.464, 3.39, 9.727], [10.245, 7.582, 7.457], [2.029, 9.683, 10.396], [2.313, 0.777, 10.713], [6.762, 8.245, 5.429], [7.498, 1.3, 8.076], [8.188, 1.904, 14.703], [8.402, 5.485, 7.592], [7.709, 1.829, 11.989], [0.429, 5.288, 8.164], [8.203, 2.69, 13.27], [3.124, 0.401, 6.85], [3.268, 7.054, 7.588], [10.122, 9.07, 12.191], [2.539, 5.116, 13.345], [5.1, 7.381, 12.136], [9.973, 4.476, 5.872], [5.733, 6.238, 11.17], [2.714, 6.624, 12.789], [5.882, 6.712, 7.416], [5.476, 4.142, 13.309], [6.02, 10.4, 12.468], [7.286, 10.255, 10.185], [1.796, 0.036, 7.72], [5.55, 1.588, 6.299], [4.544, 6.226, 8.174], [0.486, 9.362, 10.828], [3.195, 3.532, 8.266], [9.332, 6.876, 9.672], [0.009, 3.802, 11.905], [3.701, 8.843, 13.925], [0.744, 0.686, 15.865], [1.057, 1.199, 8.614], [6.973, 10.341, 8.625], [4.412, 6.795, 5.29], [4.245, 4.676, 7.792], [9.366, 8.758, 5.438], [4.045, 2.17, 8.375], [3.813, 4.169, 13.321], [7.913, 9.271, 6.018], [8.308, 4.665, 6.194], [7.144, 5.593, 5.391], [2.264, 9.379, 8.765], [9.771, 3.039, 13.123], [2.872, 6.86, 6.01], [5.365, 10.351, 8.267], [4.915, 6.338, 9.754], [7.734, 9.245, 7.667], [3.025, 8.809, 11.326], [6.051, 6.814, 5.804], [0.323, 2.65, 10.807], [7.751, 3.126, 6.168], [7.42, 0.22, 11.75], [8.765, 9.967, 12.281], [0.578, 9.346, 13.467], [5.608, 5.399, 14.543], [1.903, 3.441, 7.254], [9.62, 7.515, 12.158], [0.908, 4.65, 6.731], [1.316, 4.471, 12.547], [3.641, 7.936, 12.549], [0.64, 10.018, 6.749], [0.274, 8.526, 6.258], [4.538, 0.976, 7.417], [1.558, 2.024, 9.963], [1.712, 7.989, 5.62], [7.32, 6.544, 11.168], [3.302, 3.78, 19.773], [2.045, 5.599, 21.889], [1.905, 0.282, 17.932], [10.018, 2.104, 21.682], [8.003, 6.055, 16.988], [2.046, 9.1, 21.892], [4.44, 2.067, 19.51], [7.182, 4.339, 18.371], [2.914, 2.105, 17.91], [6.195, 2.164, 15.947], [0.334, 7.34, 19.848], [3.511, 9.098, 23.289], [6.176, 0.355, 22.188], [7.291, 2.106, 21.89], [4.763, 5.604, 21.705], [6.176, 7.353, 22.188], [9.361, 5.755, 14.485], [4.806, 0.352, 23.662], [2.856, 9.012, 18.297], [7.621, 3.855, 23.706], [9.893, 9.303, 19.573], [5.909, 3.912, 19.961], [7.95, 6.022, 19.317], [7.288, 9.105, 21.893], [7.47, 3.723, 16.414], [3.511, 2.098, 23.29], [8.768, 2.104, 23.27], [10.06, 7.354, 23.637], [7.62, 0.356, 23.705], [10.016, 5.603, 21.682], [3.51, 5.598, 23.287], [4.763, 9.104, 21.706], [3.194, 7.164, 19.774], [1.768, 7.381, 18.0], [2.363, 7.348, 23.706], [6.342, 7.779, 15.997], [2.363, 3.849, 23.705], [4.806, 7.35, 23.663], [0.931, 0.349, 22.17], [3.67, 7.296, 16.497], [4.329, 9.022, 19.65], [0.931, 3.848, 22.168], [0.469, 9.242, 17.963], [2.363, 0.348, 23.71], [1.71, 3.646, 18.314], [8.768, 5.602, 23.27], [9.809, 5.453, 19.634], [0.262, 1.942, 18.107], [10.061, 3.85, 23.638], [8.135, 8.845, 18.574], [10.058, 0.353, 23.638], [4.806, 3.852, 23.664], [5.777, 7.422, 19.926], [4.764, 2.105, 21.707], [5.876, 0.332, 20.109], [5.481, 0.296, 15.32], [6.816, 7.424, 17.981], [5.552, 9.276, 17.952], [2.046, 2.097, 21.892], [4.326, 5.554, 19.614], [0.93, 7.35, 22.168], [8.767, 9.103, 23.27], [7.117, 0.195, 18.512], [7.29, 5.604, 21.891], [3.379, 0.395, 19.654], [0.675, 3.839, 20.059], [7.621, 7.353, 23.704], [6.176, 3.854, 22.188], [10.016, 9.103, 21.682], [8.064, 1.119, 17.011], [0.712, 0.341, 20.052], [5.891, 1.912, 18.033], [5.615, 2.537, 13.838], [7.551, 5.449, 15.158], [7.358, 4.118, 13.454], [0.371, 5.411, 17.955], [4.694, 8.955, 15.889], [9.844, 2.008, 19.762], [3.081, 1.055, 13.476], [0.314, 5.537, 15.777], [9.498, 4.942, 11.361], [5.517, 5.653, 17.917], [2.858, 5.314, 17.82], [4.114, 5.369, 16.159], [2.987, 10.11, 16.172], [5.594, 4.746, 11.777], [2.256, 5.218, 14.978], [8.67, 0.549, 19.726], [0.362, 3.572, 16.142], [1.956, 10.32, 14.466], [8.78, 3.553, 19.274], [4.862, 0.791, 13.541], [0.908, 7.316, 16.239], [4.724, 3.498, 16.241], [9.717, 1.918, 16.195]]}, "structure_after_r2SCAN": {"cell_angstrom": [10.5, 10.5, 29.0], "elements": "O Si Si Si O O O Si O O O O O O O Si O O Si Si O O Si O O Si O O Si O Si O Si O Si O O O Si O O O O O Si Si O O O Si O O O O Si O O Si O O O O O Si O Si O Si Si Si O O O O Hf O O O Hf Hf O Hf O Hf Hf O O Hf O O O O Hf O O O O Hf Hf O O O Hf O O Hf O O O O Hf O Hf Hf O O Hf Hf Hf O O O O O O O O O Hf O O Hf Hf Hf Hf O O O O Hf O O O O O Sn O O Sn Ga O Sn O O O Sn O O O O O Sn O Ga O O Sn", "tags": "00010101100101010011101101110001011110000001000010010101011110101100010112121211111222221212111212222222112122211212121121221211112122121122211111111111111111111111111", "positions_angstrom": [[7.743, 0.365, 5.623], [9.655, 6.299, 8.242], [7.18, 1.645, 6.498], [8.796, 6.352, 11.106], [1.966, 5.513, 5.826], [2.443, 3.352, 9.732], [10.245, 7.582, 7.457], [1.952, 9.627, 10.388], [2.238, 0.719, 10.734], [6.762, 8.245, 5.429], [7.498, 1.3, 8.076], [7.979, 1.714, 14.602], [8.402, 5.485, 7.592], [7.521, 1.695, 11.944], [0.429, 5.288, 8.164], [7.987, 2.575, 13.217], [3.124, 0.401, 6.85], [3.268, 7.054, 7.588], [10.01, 8.93, 12.136], [2.323, 4.937, 13.204], [4.974, 7.228, 12.174], [9.973, 4.476, 5.872], [5.618, 6.128, 11.171], [2.571, 6.463, 12.735], [5.882, 6.712, 7.416], [5.21, 3.922, 13.199], [5.909, 10.197, 12.43], [7.249, 10.164, 10.172], [1.796, 0.036, 7.72], [5.55, 1.588, 6.299], [4.544, 6.226, 8.174], [0.401, 9.284, 10.8], [3.195, 3.532, 8.266], [9.253, 6.858, 9.658], [-0.221, 3.696, 11.794], [3.532, 8.667, 13.875], [0.421, 0.426, 15.794], [1.057, 1.199, 8.614], [6.973, 10.341, 8.625], [4.412, 6.795, 5.29], [4.245, 4.676, 7.792], [9.366, 8.758, 5.438], [4.045, 2.17, 8.375], [3.545, 3.928, 13.083], [7.913, 9.271, 6.018], [8.308, 4.665, 6.194], [7.144, 5.593, 5.391], [2.264, 9.379, 8.765], [9.544, 2.96, 13.032], [2.872, 6.86, 6.01], [5.365, 10.351, 8.267], [4.844, 6.327, 9.754], [7.734, 9.245, 7.667], [2.924, 8.695, 11.297], [6.051, 6.814, 5.804], [0.221, 2.558, 10.741], [7.751, 3.126, 6.168], [7.311, 0.078, 11.741], [8.666, 9.844, 12.275], [0.458, 9.129, 13.424], [5.226, 5.112, 14.485], [1.903, 3.441, 7.254], [9.518, 7.372, 12.126], [0.908, 4.65, 6.731], [1.043, 4.446, 12.408], [3.492, 7.771, 12.499], [0.64, 10.018, 6.749], [0.274, 8.526, 6.258], [4.538, 0.976, 7.417], [1.531, 1.991, 9.968], [1.712, 7.989, 5.62], [7.193, 6.461, 11.158], [2.776, 3.464, 19.682], [1.473, 5.254, 21.781], [1.471, -0.048, 17.857], [9.446, 1.759, 21.574], [7.636, 5.698, 17.039], [1.474, 8.755, 21.784], [3.945, 1.764, 19.39], [6.677, 3.956, 18.276], [2.449, 1.8, 17.825], [5.785, 1.91, 15.833], [-0.18, 7.015, 19.775], [2.94, 8.753, 23.181], [5.604, 0.01, 22.079], [6.719, 1.762, 21.782], [4.191, 5.26, 21.597], [5.604, 7.008, 22.08], [8.973, 5.516, 14.486], [4.234, 0.007, 23.554], [2.397, 8.682, 18.207], [7.05, 3.51, 23.598], [9.418, 8.967, 19.459], [5.369, 3.56, 19.872], [7.402, 5.644, 19.317], [6.716, 8.76, 21.784], [6.998, 3.479, 16.29], [2.939, 1.753, 23.181], [8.196, 1.759, 23.162], [9.488, 7.009, 23.529], [7.048, 0.012, 23.597], [9.445, 5.258, 21.574], [2.938, 5.254, 23.179], [4.191, 8.759, 21.598], [2.698, 6.817, 19.653], [1.296, 7.064, 17.915], [1.791, 7.003, 23.598], [6.048, 7.364, 15.918], [1.792, 3.504, 23.597], [4.235, 7.005, 23.554], [0.36, 0.004, 22.062], [3.347, 6.995, 16.408], [3.867, 8.706, 19.53], [0.359, 3.504, 22.059], [0.012, 8.899, 17.854], [1.791, 0.003, 23.602], [1.216, 3.336, 18.201], [8.196, 5.258, 23.162], [9.297, 5.135, 19.512], [-0.2, 1.608, 18.016], [9.49, 3.505, 23.53], [7.672, 8.526, 18.492], [9.487, 0.008, 23.53], [4.235, 3.507, 23.556], [5.272, 7.09, 19.839], [4.192, 1.76, 21.598], [5.369, -0.025, 19.97], [5.205, -0.01, 15.25], [6.407, 7.057, 17.971], [5.129, 8.921, 17.824], [1.474, 1.752, 21.784], [3.819, 5.21, 19.504], [0.359, 7.005, 22.06], [8.195, 8.758, 23.162], [6.662, -0.104, 18.381], [6.718, 5.259, 21.782], [2.891, 0.075, 19.547], [0.143, 3.506, 19.94], [7.049, 7.008, 23.596], [5.604, 3.509, 22.08], [9.444, 8.758, 21.574], [7.654, 0.84, 16.902], [0.206, 0.009, 19.948], [5.489, 1.664, 17.958], [5.338, 2.308, 13.738], [7.141, 5.32, 15.155], [7.065, 3.937, 13.429], [-0.071, 5.154, 17.869], [4.391, 8.629, 15.804], [9.348, 1.685, 19.652], [2.884, 0.859, 13.443], [0.008, 5.222, 15.644], [9.259, 4.804, 11.216], [5.06, 5.304, 17.828], [2.41, 4.977, 17.678], [3.718, 5.06, 16.068], [2.689, 9.832, 16.146], [5.426, 4.618, 11.709], [1.968, 4.922, 14.827], [8.178, 0.227, 19.61], [0.03, 3.281, 16.127], [1.738, 10.166, 14.438], [8.292, 3.209, 19.142], [4.654, 0.508, 13.443], [0.604, 6.996, 16.091], [4.276, 3.173, 16.134], [9.354, 1.609, 16.12]]}, "run_times": ["melt and quench of 2 cells with the learned potential PET-MAD, 64 runs (167 atoms): 2,105 to 6,058 s each on 4 vCPUs (AMD EPYC, Intel Xeon).", "r²SCAN relaxation, 128 runs (167 atoms): 113 to 1,350 s each on 16 vCPUs (AMD EPYC, Intel Xeon).", "HSE06 single point, 4 runs (167 atoms): 551 to 1,048 s each on 16 vCPUs (Intel Xeon)."]}